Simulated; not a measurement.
{"formula": "MgRh2As", "space_group": "P4/mmm", "property": "relaxed structure and formation energy", "method": {"name": "r²SCAN", "program": "dft", "known_error": "On compounds other than oxides and halides in our tests, it missed measured formation enthalpies by 0.06 eV per atom and volumes by 1.6% on average. Its competing phases and elements may have used any of our builds. Put on one zero, their energies agreed within 0.13 meV per atom in nine of ten, but about one magnetic run in fifty ended in another state."}, "notes": ["A learned potential took the relaxation's first steps, and DFT finished it. No distortion of lower symmetry was looked for, except any that an order of spins or orbitals brings, so the crystal may be unstable against one.", "The hull is built from a list of measured and predicted phases of these elements, in the same method. Most of those were relaxed by a learned potential and then loosely by DFT, which in a few left the potential's cell as it was.", "In our tests the cohesive energies of 22 transition metals missed by 0.4 eV per atom on average, and a compound carries its elements' errors in proportion.", "The states at the Fermi level are averaged over about 0.1 eV.", "The formation energy is relative to hcp Mg, fcc Rh and black As (not its usual form).", "Our list of phases has no other structure of this formula, so none was compared."], "values": {"formation_energy_eV_per_atom": -0.499, "energy_above_hull_meV_per_atom": 119, "cohesive_energy_eV_per_atom": 4.36, "band_gap_eV": 0.0, "states_at_fermi_level_per_eV_per_atom": 0.34, "unenhanced_sommerfeld_coefficient_mJ_per_K2_per_mol_of_atoms": 0.8, "density_g_per_cm3": 8.88, "volume_Å3_per_atom": 14.26, "magnetic_order": "none", "dimensions_of_bonding": 3, "is_polar": false, "nearest_neighbours_Å": {"Mg–Rh": 2.66, "Rh–As": 2.66}, "neighbours": {"Mg": "8 Rh at 2.66 Å and 4 As at 2.89 Å", "Rh": "4 Mg at 2.66 Å, 4 As at 2.66 Å and 4 Rh at 2.89 Å", "As": "8 Rh at 2.66 Å and 4 Mg at 2.89 Å [AsRh₈Mg₄ cuboctahedron]"}, "shortest_distances_of_other_pairs_Å": {"Mg–Mg": 3.41}, "lowest_mixture_of_other_formulas": [{"formula": "Mg4Rh7As6", "space_group": "Im-3m", "share_of_atoms": 0.415, "formation_energy_eV_per_atom": -0.699, "structure_is_from": "the Materials Project"}, {"formula": "Mg5Rh6As", "space_group": "Immm", "share_of_atoms": 0.366, "formation_energy_eV_per_atom": -0.583, "structure_is_from": "Alexandria"}, {"formula": "Rh2As", "space_group": "Fm-3m", "share_of_atoms": 0.22, "formation_energy_eV_per_atom": -0.525, "structure_is_from": "the Materials Project"}], "energy_above_that_mixture_meV_per_atom": 119}, "structure": {"cell": {"a": 4.09, "c": 3.41}, "sites": [["Mg", "1a", 0, 0, 0], ["Rh", "2e", 0, 0.5, 0.5], ["As", "1c", 0.5, 0.5, 0]], "relaxed_in": "r²SCAN", "before_relaxation": {"source": "a calculated one from the Alexandria database", "space_group": "P4/mmm", "cell": {"a": 4.162, "c": 3.387}, "sites": [["Mg", "1a", 0, 0, 0], ["Rh", "2e", 0, 0.5, 0.5], ["As", "1c", 0.5, 0.5, 0]]}}, "notes_on_the_results": {"notes": ["Through its 4 As, Mg shares edges with 4 Mg and 8 Rh, and corners with 4 Mg (Mg–As–Mg 180°) and 16 Rh. Through its 4 As, Rh shares edges with 4 Mg and 8 Rh, and corners with 8 Mg and 12 Rh (Rh–As–Rh 114 to 180°).", "No lower state came from starting with parallel spins."]}, "run_times": {"relaxation_and_ground_state": ["The learned potential PET-MAD, first guess at the structure, which DFT may not use (4 atoms): 14 s on 4 vCPUs (AMD EPYC).", "r²SCAN single point, 4 runs (4 atoms): from 7 s (144 k-points, spin-polarised) to 16 s (504 k-points, spin-polarised, light settings) on 4 vCPUs (Intel Xeon), summing to 40 s.", "r²SCAN relaxation (4 atoms, 686 k-points, 5 steps): 13 s on 4 vCPUs (Intel Xeon).", "r²SCAN relaxation (4 atoms, 3,718 k-points, 6 steps): 14 s on 16 vCPUs (Intel Xeon).", "r²SCAN single point with band energies (4 atoms, 768 k-points, bands at 328 k-points): 14 s on 4 vCPUs (Intel Xeon).", "Together these used 9.1 vCPU-minutes."]}}